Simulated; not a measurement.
{"formula": "Am2Hf2O7", "space_group": "Fd-3m", "property": "band gap", "method": {"name": "HSE06, without phonons or spin–orbit coupling", "program": "our DFT code", "known_error": "We have no test on such magnets, and in our tests on four magnetic dioxides of actinides HSE06 missed the measured gap by 0.3 eV on average."}, "notes": ["With americium this gap may depend on the code: in our one test, of its diiodide, VASP's was 0.4 eV narrower than our DFT code's.", "HSE06 with spin–orbit coupling isn't set up here for magnets.", "Spin–orbit coupling, which is left out, splits a partly filled f shell, and may change this gap markedly.", "The remaining notes are on the crystal's structure and ground state.", "Nearly all the compounds of Am from which the hull is built are copies of like elements' compounds, so a missing competing phase is likelier than usual.", "A partly filled 5f shell has several states in r²SCAN, and a calculation can end in one that is up to 0.1 eV per atom above the lowest, with another gap and another ranking of the magnetic orders. In our tests against measurement, r²SCAN bound trivalent americium too weakly, by about 0.8 eV for each Am atom, and tetravalent by 0.4. So it can make americium divalent where it really isn't.", "The ground state's moments on americium are the spins alone, without the orbital moments that spin–orbit coupling brings. In trivalent americium, the usual kind, the orbital moment cancels the spin, so americium may really have no moment.", "r²SCAN puts the filled 5f levels of americium too high and the empty ones too low, so the real gap may be much wider than r²SCAN's, as it was by 1.5 to 2 eV in our tests of three dioxides.", "The ground state's two gaps alone don't show whether spin–orbit coupling has inverted the bands.", "r²SCAN can choose the wrong magnetic order, or give one to a crystal that really has none."], "values": {"band_gap_eV": 2.97, "gap_type": "direct", "valence_top_at": "Γ", "conduction_bottom_at": "Γ", "least_direct_gap_eV": 2.97, "band_gap_with_spin_orbit_eV": null}, "structure": {"origin_choice": 2, "cell": {"a": 10.623}, "sites": [["Am", "16c", 0, 0, 0], ["Hf", "16d", 0.5, 0.5, 0.5], ["O", "8a", 0.125, 0.125, 0.125], ["O", "48f", 0.4163, 0.125, 0.125]], "relaxed_in": "r²SCAN", "starting_structure": "a guess, made by putting other elements into another crystal's structure, with its cell estimated from like compounds, by learned potentials and a fit to DFT's volumes"}, "ground_state": {"method": "r²SCAN", "program": "our DFT code", "energy_above_hull_meV_per_atom": 0, "band_gap_eV": 0.5, "band_gap_with_spin_orbit_eV": 0.34, "magnetic_order": "ferromagnetic"}, "notes_on_the_results": {"notes": ["Both edges belong to the majority spin."]}, "run_times": {"this_property": ["Our DFT code, HSE06 single point with band energies, 2 runs (22 atoms, 3×3×3 k-mesh, bands at 3 k-points, spin-polarised): 3.2 to 3.4 min each on 16 vCPUs (Intel Xeon).", "Our DFT code, PBEsol+U single point, 2 runs (22 atoms, 2×2×2 k-mesh, spin-polarised): 14 to 18 s each on 4 vCPUs (Intel Xeon).", "Our DFT code, PBEsol+U search for the lowest filling of the orbitals (22 atoms, 2×2×2 k-mesh, spin-polarised, light settings): 18 s on 4 vCPUs (Intel Xeon).", "Together these used 1.8 vCPU-hours."]}}